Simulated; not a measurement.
{"formula": "Ba2HfZrN4", "space_group": "P4mm", "property": "electric field gradients and quadrupole couplings", "method": {"name": "r²SCAN", "program": "dft", "known_error": "In our tests on 74 crystals, 83 quadrupole couplings of various elements lay typically 10% from the measured ones, and within 25% four times in five, though small ones can be far off."}, "notes": ["The gradients are for atoms at rest. Vzz is the tensor's principal value of largest size. A coupling is the size of eQVzz/h, for the isotope's tabulated quadrupole moment Q (Stone, IAEA, INDC(NDS)-0833, 2021). A site's number counts its element's sites in the structure's order.", "Spin–orbit coupling is left out, which can move the gradients at and beside Hf. In our tests it moved some heavy elements' by next to nothing, and Bi's in Bi₂Se₃ by over half.", "The remaining notes are on the crystal's structure and ground state.", "The gap in r²SCAN is typically 20 to 30% too narrow, by our tests."], "values": {"sites": {"Ba1": {"Vzz_1e21_V_per_m2": 8.88, "asymmetry": 0.0, "isotope": "137Ba", "quadrupole_coupling_size_MHz": 50.7, "highest_NQR_line_MHz": 25.3}, "Ba2": {"Vzz_1e21_V_per_m2": 10.5, "asymmetry": 0.0, "isotope": "137Ba", "quadrupole_coupling_size_MHz": 59.9, "highest_NQR_line_MHz": 29.9}, "Hf": {"Vzz_1e21_V_per_m2": 8.57, "asymmetry": 0.0, "isotope": "177Hf", "quadrupole_coupling_size_MHz": 698, "highest_NQR_line_MHz": 150}, "Zr": {"Vzz_1e21_V_per_m2": 2.5, "asymmetry": 0.0, "isotope": "91Zr", "quadrupole_coupling_size_MHz": 10.6, "highest_NQR_line_MHz": 3.19}, "N1": {"Vzz_1e21_V_per_m2": -2.29, "asymmetry": 0.0, "Vzz_axis": "along c (towards a neighbouring Hf)", "isotope": "14N", "quadrupole_coupling_size_MHz": 1.13, "highest_NQR_line_MHz": 0.848}, "N2": {"Vzz_1e21_V_per_m2": -2.29, "asymmetry": 0.0, "Vzz_axis": "along c (towards a neighbouring Zr)", "isotope": "14N", "quadrupole_coupling_size_MHz": 1.13, "highest_NQR_line_MHz": 0.848}, "N3": {"Vzz_1e21_V_per_m2": 1.31, "asymmetry": 0.04, "Vzz_axis": "along c", "isotope": "14N", "quadrupole_coupling_size_MHz": 0.649, "highest_NQR_line_MHz": 0.493}}}, "structure": {"cell": {"a": 4.15, "c": 8.404}, "sites": [["Ba", "1a", 0, 0, 0], ["Ba", "1b", 0.5, 0.5, 0.3034], ["Hf", "1a", 0, 0, 0.5603], ["Zr", "1b", 0.5, 0.5, 0.7336], ["N", "1a", 0, 0, 0.3248], ["N", "1b", 0.5, 0.5, 0.9701], ["N", "2c", 0.5, 0, 0.6427]], "relaxed_in": "r²SCAN", "starting_structure": "a calculated one from the Open Quantum Materials Database"}, "ground_state": {"method": "r²SCAN", "program": "dft", "energy_above_hull_meV_per_atom": 0, "magnetic_order": "none"}, "notes_on_the_results": {"notes": ["By Löwdin's projections, N1's p orbital along the axis of Vzz holds 1.41 electrons, and the two across it 1.39 each on average; N2's p orbital along the axis of Vzz holds 1.39 electrons, and the two across it 1.39 each on average; N3's p orbital along the axis of Vzz holds 1.43 electrons, and the two across it 1.43 each on average. These counts move charge from anions to cations, so they compare only between sites with like neighbours, and to about 0.03 electron. In our tests an imbalance of under 0.2 electron followed the gradient poorly."]}, "run_times": {"this_property": ["r²SCAN single point with electric field gradients (8 atoms, 294 k-points): 10 s on 4 vCPUs (AMD EPYC).", "r²SCAN single point (8 atoms, 294 k-points): 12 s on 4 vCPUs (AMD EPYC).", "Together these used 88 vCPU-seconds."]}}